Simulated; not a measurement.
{"formula": "ScGa6Al", "space_group": "P4/mmm", "property": "Bader charges", "method": {"name": "r²SCAN, with Bader's analysis of the density", "program": "our DFT code", "known_error": "In our tests on over 100 crystals, our DFT code's and VASP's mean charges of an element differed by 0.01 e in the median, and by about 0.3 e at most, in perchlorates, where our DFT code's match a calculation with all the electrons."}, "notes": ["Sites are numbered by element in the order of the structure's list, and are given only where an element's atoms differ by 0.05 e or more.", "A Bader charge is not an oxidation state: in a salt it's usually smaller, and in an alloy it also counts how the atoms share the space.", "Our own script averages the atoms' charges, and gives any maximum of the density on a bond between two like atoms of a non-metal or metalloid to those atoms.", "Electrons between the atoms, as in an electride, count as an atom's unless the density has a maximum there."], "values": {"mean_charges_e": {"Sc": 1.43, "Ga": -0.37, "Al": 0.81}, "charges_of_unlike_sites_e": {"Ga1": -0.29, "Ga2": -0.41}, "mean_basin_volumes_Å3": {"Sc": 11.6, "Ga": 18.7, "Al": 12.9}}, "structure": {"cell": {"a": 5.894, "c": 3.939}, "sites": [["Sc", "1a", 0, 0, 0], ["Ga", "2f", 0, 0.5, 0], ["Ga", "4k", 0.2582, 0.2582, 0.5], ["Al", "1c", 0.5, 0.5, 0]], "relaxed_in": "r²SCAN", "starting_structure": "a calculated one from the Alexandria database"}, "ground_state": {"method": "r²SCAN", "program": "our DFT code", "energy_above_hull_meV_per_atom": 101, "magnetic_order": "none"}, "run_times": {"this_property": ["Our DFT code, r²SCAN single point with Bader charges (8 atoms, 648 k-points): 17 s on 4 vCPUs (AMD EPYC)."]}}